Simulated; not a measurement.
{"formula": "Hf2(AsO4)2(SO4)", "space_group": "Cc", "property": "electronic permittivity and Born charges", "method": {"name": "HSE06 perturbation theory, with the ions held, on the structure from r²SCAN", "program": "dft", "known_error": "In our tests of HSE06 on 19 crystals without moments, the electronic permittivity was typically 2% from the measured one, and at worst 35% too low."}, "notes": ["The indices and the reflectance, at normal incidence, hold well below the gap and above the vibrations, and the polarisability is by Clausius and Mossotti's relation. A single permittivity is a mean over directions, and the single index and the reflectance follow from the mean electronic permittivity. The principal indices are listed lowest first, and the birefringence is their spread.", "Tensors have x along a and y in the plane of a and b, and a Born tensor is that of the atom at its site's listed position, with a row for each direction of the field. An element's sites are numbered in the structure's order.", "The structure's stability wasn't tested in HSE06.", "The values leave out spin–orbit coupling.", "The remaining notes are on the crystal's structure and ground state.", "The gap in r²SCAN is typically 20 to 30% too narrow, by our tests."], "values": {"electronic_permittivity": 2.66, "refractive_index": 1.63, "principal_refractive_indices": [1.616, 1.64, 1.64], "birefringence": 0.024, "reflectance_below_the_gap": 0.058, "electronic_polarisability_Å3_per_formula_unit": 23.5, "electronic_permittivity_tensor": [[2.68, 0, -0.02], [0, 2.69, 0], [-0.02, 0, 2.62]], "born_charges_e": [{"site": "Hf1", "mean": 5.63, "tensor": [[5.49, -0.46, -0.51], [-0.09, 5.84, -0.23], [-0.18, -0.16, 5.55]]}, {"site": "Hf2", "mean": 5.52, "tensor": [[5.74, 0.08, 0.01], [-0.45, 5.42, -0.2], [0.35, 0.09, 5.39]]}, {"site": "As1", "mean": 4.08, "tensor": [[3.93, 0.02, -0.4], [-0.06, 4.39, 0.09], [-1.04, -0.05, 3.91]]}, {"site": "As2", "mean": 4.13, "tensor": [[4.38, -0.01, 0.3], [0.52, 4.05, -0.23], [0.29, -0.96, 3.97]]}, {"site": "S", "mean": 4.33, "tensor": [[4.57, 0.02, 0.37], [0.36, 4.35, -0.38], [0.4, -0.85, 4.07]]}, {"site": "O1", "mean": -1.98, "tensor": [[-1.08, 0.04, 0.04], [0, -2.55, 1.3], [0.09, 1.28, -2.32]]}, {"site": "O2", "mean": -2.09, "tensor": [[-2.63, 1.15, 0.94], [1.27, -2.01, -0.7], [1.14, -0.7, -1.64]]}, {"site": "O3", "mean": -2.01, "tensor": [[-2.16, 0.63, -1.1], [0.79, -1.54, 0.7], [-1.12, 0.53, -2.33]]}, {"site": "O4", "mean": -1.75, "tensor": [[-1.77, -0.54, -1.07], [-0.54, -1.3, -0.63], [-0.89, -0.53, -2.17]]}, {"site": "O5", "mean": -2.05, "tensor": [[-2.54, -1.16, 0.96], [-1.12, -1.93, 0.65], [1.12, 0.74, -1.67]]}, {"site": "O6", "mean": -1.95, "tensor": [[-1.07, 0, 0.09], [0.04, -2.47, -1.22], [0.16, -1.3, -2.33]]}, {"site": "O7", "mean": -1.72, "tensor": [[-1.93, -0.4, 1.07], [-0.52, -1.17, 0.61], [0.92, 0.49, -2.06]]}, {"site": "O8", "mean": -1.91, "tensor": [[-1.02, 0.37, 0.06], [0.46, -3.42, -0.91], [0.07, -1.19, -1.31]]}, {"site": "O9", "mean": -1.96, "tensor": [[-3.16, 0.93, -0.97], [0.88, -1.32, 0.42], [-1.19, 0.58, -1.39]]}, {"site": "O10", "mean": -2.13, "tensor": [[-3.38, 0.87, -1.13], [0.7, -1.37, 0.37], [-1.22, 0.51, -1.65]]}, {"site": "O11", "mean": -2.11, "tensor": [[-1.16, 0.42, 0.15], [0.38, -3.49, -1.18], [0.09, -1.3, -1.69]]}, {"site": "O12", "mean": -2.01, "tensor": [[-2.22, -0.67, 1.18], [-0.6, -1.48, 0.68], [1.02, 0.79, -2.34]]}]}, "structure": {"cell": {"a": 15.705, "b": 9.029, "c": 9.437, "beta": 124.31}, "sites": [["Hf", "4a", 0, 0.2501, 0], ["Hf", "4a", 0.2172, 0.2498, 0.6451], ["As", "4a", 0.1126, 0.037, 0.8248], ["As", "4a", 0.4696, 0.1077, 0.8232], ["S", "4a", 0.248, 0.3883, 0.3173], ["O", "4a", 0.039, 0.0668, 0.1501], ["O", "4a", 0.0359, 0.1429, 0.8518], ["O", "4a", 0.0721, 0.3274, 0.5059], ["O", "4a", 0.1608, 0.3192, 0.1597], ["O", "4a", 0.1929, 0.1435, 0.8051], ["O", "4a", 0.1862, 0.072, 0.4962], ["O", "4a", 0.2365, 0.3737, 0.4604], ["O", "4a", 0.2557, 0.4541, 0.7874], ["O", "4a", 0.3435, 0.3135, 0.3593], ["O", "4a", 0.369, 0.2072, 0.7838], ["O", "4a", 0.4558, 0.0724, 0.3436], ["O", "4a", 0.4836, 0.1273, 0.6616]], "relaxed_in": "r²SCAN", "starting_structure": "a guess, made by putting other elements into another crystal's structure, and relaxing or resizing it with learned potentials"}, "ground_state": {"method": "r²SCAN", "program": "dft", "energy_above_hull_meV_per_atom": 0, "magnetic_order": "none"}, "run_times": {"this_property": ["HSE06 single point (34 atoms, 9 k-points): 56 s on 16 vCPUs (Intel Xeon).", "HSE06 DFPT permittivity and Born charges with their ground state (34 atoms, 9 k-points, further k-points of its own for the field's response): 2.6 min on 32 vCPUs (Intel Xeon).", "Together these used 1.7 vCPU-hours."]}}